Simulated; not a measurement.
{"formula": "La3Y2Sn3", "space_group": "P6_3/mcm", "property": "orbital make-up of the electronic states", "method": {"name": "r²SCAN, with Löwdin's projections of the states", "program": "our DFT code", "known_error": "In our tests on 61 crystals, our DFT code and VASP agreed within 0.05 eV on a centre and 1 point on a share nine times in ten, but another choice of orbitals often changes a share by 10 to 60% of itself, and typically moves a centre by 0.1 eV, or by 0.3 for an early metal's d and 0.7 for a metal's p."}, "notes": ["Our DFT code projects the states on free atoms' orbitals, made orthogonal by Löwdin's method, and our own script averages over energy, so counts and shares are approximate.", "A shell's centre is the mean energy of the middle 80% of its filled states, over all its element's atoms, and its marks are the means around their 10% and 90% points. Its count includes its share of the bonds, so a formally empty shell has one too.", "Energies are from the Fermi level, and states are counted down to −12 eV, or −17 for La 5d, Y 4d, Sn 5s and Sn 5p. A shell may have gaps between its marks, so its centre is a mean and needn't be a level. Weight in a distant band can pull a mark far out, and the centre too.", "Densities of states are of both spins, and are converged to about 5%, except beside narrow peaks and in dips. Those at the Fermi level are averaged over about 0.1 eV, so beside a steep edge they take in its tail.", "The rest of the states lies in shells that aren't named, such as most elements' outer s, or in no orbital, as between the atoms. Most metals' empty p shells aren't projected on, so their neighbours' counts and shares take in part of that weight.", "The d shells of La and Y are wide enough to take in part of the neighbours' states, so their weight in the filled states and at the Fermi level can be too high.", "The f shell of La is empty in the free atom, so its count is mixed in from other states, and its weight in the filled states and at the Fermi level depends much on the projection.", "These states are calculated without spin–orbit coupling, which would split Sn 5p.", "The remaining notes are on the crystal's structure and ground state.", "r²SCAN can give a metal moments that are too large, or that the real one lacks, and can choose the wrong order."], "structure": {"cell": {"a": 9.367, "c": 6.776}, "sites": [["La", "6g", 0.2564, 0, 0.25], ["Y", "4d", "1/3", "2/3", 0], ["Sn", "6g", 0.6075, 0, 0.25]], "relaxed_in": "r²SCAN", "starting_structure": "a calculated one from the Alexandria database"}, "values": {"filled_shells": {"La 5d": {"electrons_per_atom": 2.1, "centre_eV": -1.55, "lower_mark_eV": -5.1, "upper_mark_eV": -0.4}, "La 4f": {"electrons_per_atom": 0.1, "centre_eV": -1.3, "lower_mark_eV": -3.5, "upper_mark_eV": -0.4}, "Y 4d": {"electrons_per_atom": 1.9, "centre_eV": -1.67, "lower_mark_eV": -5.3, "upper_mark_eV": -0.3}, "Sn 5s": {"electrons_per_atom": 1.3, "centre_eV": -7.17, "lower_mark_eV": -7.8, "upper_mark_eV": -5.9}, "Sn 5p": {"electrons_per_atom": 3.0, "centre_eV": -1.84, "lower_mark_eV": -3.1, "upper_mark_eV": -0.9}}, "states_at_the_fermi_level_per_eV_per_atom": 0.53, "mean_states_per_eV_per_atom_in_ranges_from_the_fermi_level": {"−1.5 to 0 eV": 0.81, "−0.3 to 0 eV": 0.43, "0 to 0.3 eV": 0.82, "0 to 1.5 eV": 1.07}, "shares_at_the_fermi_level_percent": {"La 5d": 46, "Y 4d": 35, "Sn 5p": 7, "La 4f": 4, "the rest": 9}, "states_at_the_fermi_level_per_eV_per_atom_of_its_element": {"La 5d": 0.65, "La 4f": 0.05, "Y 4d": 0.75, "Sn 5s": 0.006, "Sn 5p": 0.096}}, "ground_state": {"method": "r²SCAN", "program": "our DFT code", "energy_above_hull_meV_per_atom": 15, "magnetic_order": "ferromagnetic"}, "notes_on_the_results": {"notes": ["Within 1.5 eV of the Fermi level the density of states, per eV and atom and averaged over about 0.1 eV, is highest (1.62) at the upper end of that range. Within 1.5 eV of the Fermi level it is lowest (0.43) at −0.20 eV."]}, "run_times": {"this_property": ["Our DFT code, r²SCAN single point with density of states (16 atoms, 150 k-points, 640-point k-mesh for the density of states, spin-polarised): 1.8 min on 16 vCPUs (AMD EPYC)."]}}